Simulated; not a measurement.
{"formula": "Sr4Fe3ReO12", "space_group": "Im-3m", "property": "altermagnetism and spin splitting", "method": {"name": "r²SCAN+U (U = 2.5 eV on Fe)", "program": "dft", "known_error": "Its classing of a given order agreed with a second analysis for all 137 antiferromagnets in our tests, so it is as sure as the calculated order and structure."}, "notes": ["In the calculated order, spins are opposed in all of the Fe–Fe pairs at 3.95 Å and in none at 5.58 Å. The real crystal's pattern can be another.", "The values leave out spin–orbit coupling.", "The remaining notes are on the crystal's structure and ground state.", "In our tests on oxides, the gap in r²SCAN with a U missed measured ones by 0.5 eV on average, and was about as often too wide as too narrow.", "With spin–orbit coupling a gap in r²SCAN+U is usually too narrow, so it needn't be nearer the real one than the gap without.", "r²SCAN+U can choose the wrong magnetic order, or give one to a crystal that really has none."], "caution": "The crystal's structure or ground state is in some doubt; see the notes after the results.", "structure": {"cell": {"a": 7.89}, "sites": [["Sr", "8c", 0.25, 0.25, 0.25], ["Fe", "6b", 0, 0.5, 0.5], ["Re", "2a", 0, 0, 0], ["O", "12d", 0.25, 0, 0.5], ["O", "12e", 0.2357, 0, 0]], "relaxed_in": "r²SCAN+U (U = 2.5 eV on Fe)", "starting_structure": "a calculated one from the Materials Project"}, "values": {"is_altermagnet": false, "largest_spin_moment_within_a_sphere_μB": 3.9}, "ground_state": {"method": "r²SCAN+U", "program": "dft", "energy_above_hull_meV_per_atom": 13, "magnetic_order": "antiferromagnetic"}, "notes_on_the_results": {"notes": ["It isn't an altermagnet, since a translation takes one spin's atoms to the other's, which makes the two spins' bands the same at every k-point. None of the orders that were searched is one.", "The remaining notes are on the crystal's structure and ground state.", "The ground state's band edges weren't searched for again with spin–orbit coupling, so its gap with that may be too wide."]}}